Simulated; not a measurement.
{"formula": "Pb3SnTe4", "space_group": "Pmn2_1", "property": "surface energy and band edges", "of": {"face": "(1 1 0)", "termination": "PbTe, with Te at 0.69 Å beneath it as cut"}, "method": {"name": "r²SCAN+rVV10 on a slab", "program": "dft"}, "notes": ["The cut breaks 6.5 Pb–Te (3.01 to 3.37 Å) bonds per nm², for the two new faces together.", "The slab is bare and stoichiometric. A learned potential (PET-OMat) chose its cut and starting positions, from which r²SCAN+rVV10 relaxed it, with its middle held.", "The values leave out spin–orbit coupling.", "The remaining notes are on the crystal's structure and ground state.", "The ground state's two gaps alone don't show whether spin–orbit coupling has inverted the bands.", "Without spin–orbit coupling, the gap in r²SCAN+rVV10 of a compound of Pb, Bi or Po can be far wider than the real one, as it is in PbTe and Bi₂Te₃.", "With spin–orbit coupling a gap in r²SCAN+rVV10 is usually too narrow, unless the bands are inverted, so it needn't be nearer the real one than the gap without."], "caution": "Some of these results are doubtful; see the notes after them.", "structure": {"cell": {"a": 8.939, "b": 10.896, "c": 6.515}, "sites": [["Pb", "2a", 0, 0.1804, 0], ["Pb", "4b", 0.2262, 0.6602, 0.0023], ["Sn", "2a", 0, 0.8448, 0.514], ["Te", "2a", 0, 0.1789, 0.4941], ["Te", "2a", 0, 0.8781, 0.9784], ["Te", "4b", 0.2256, 0.6465, 0.493]], "relaxed_in": "r²SCAN+rVV10", "starting_structure": "a calculated one from the Alexandria database", "slab": {"atoms": 32, "thickness_A": 13.8, "surface_cell": {"a": 6.51, "b": 14.09, "gamma": 90.0}}}, "values": {"surface_energy_J_per_m2": null, "ionisation_energy_eV": null, "electron_affinity_eV": null}, "ground_state": {"method": "r²SCAN+rVV10", "program": "dft", "energy_above_hull_meV_per_atom": 155, "magnetic_order": "none"}, "notes_on_the_results": {"notes": ["More than 3.5 Å below the face, neighbouring atoms move 0.7 Å against each other as the slab relaxes, so it may no longer be a piece of this crystal. So its figures are unreliable, and none is given as a value.", "The remaining notes are on the crystal's structure and ground state.", "Another structure of this formula, one from the Materials Project in space group P4/mmm, lies 151 meV per atom below the crystal."], "on_the_method": {"known_error": "None applies, since it gives no value."}}, "run_times": {"this_property": ["The learned potential PET-OMat, first guess at the structure, which DFT may not use (16 atoms): 14 s on 4 vCPUs (AMD EPYC).", "The learned potential PET-OMat, screening and relaxations of candidate slabs, 4 runs (at most 128 atoms): from 30 s (1 face) to 3.3 min (14 faces) on 16 vCPUs, summing to 5.7 min.", "r²SCAN+rVV10 relaxation in a fixed cell, 9 runs (cell with vacuum): from 23 s (16 atoms, 12 k-points, 5 steps) to 4.3 min (48 atoms, 12 k-points, 10 steps) on 16 vCPUs (AMD EPYC), summing to 16 min.", "r²SCAN+rVV10 single point, 5 runs (16 atoms): from 24 s (6 k-points, cell with vacuum) to 43 s (50 k-points) on 4 vCPUs (AMD EPYC), summing to 2.9 min.", "r²SCAN+rVV10 single point, 13 runs: from 15 s (16 atoms, 60 k-points) to 82 s (48 atoms, 15 k-points, cell with vacuum) on 16 vCPUs (AMD EPYC), summing to 8.9 min.", "r²SCAN+rVV10 single point with band energies, 4 runs (cell with vacuum): from 50 s (32 atoms, 20 k-points, bands at 16 k-points) to 2.4 min (48 atoms, 15 k-points, bands at 17 k-points) on 16 vCPUs (AMD EPYC), summing to 6.4 min.", "r²SCAN+rVV10 single point with band energies, 2 runs (16 atoms, bands at 1 k-point): 24 s (32 k-points) and 26 s (36 k-points) on 4 vCPUs (AMD EPYC).", "HSE06 single point with band energies (16 atoms, 36 k-points, bands at 7 k-points): 58 s on 32 vCPUs (AMD EPYC).", "HSE06 single point, 2 runs (16 atoms, 6 k-points, cell with vacuum): 38 to 45 s each on 16 vCPUs (AMD EPYC).", "Together these used 11 vCPU-hours.", "These runs were for 7 cuts of its faces together."]}}